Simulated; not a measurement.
{"formula": "NiIr3", "space_group": "R-3m", "property": "magnetocrystalline anisotropy and orbital moments", "method": {"name": "r²SCAN with spin–orbit coupling, in the projected form, by second variation, summed by tetrahedra", "program": "dft", "known_error": "On 20 ferromagnetic metals in our tests, given their measured structures and orders, it had the measured easy direction for 16 and the anisotropy constant within a factor of two for 10, but another order can reverse its sign. r²SCAN has no unique form for spins that can tilt. On 60 random magnets with small cells, in the DFT code but with smearing, older PAW data and coarser k-meshes, the spin–orbit part in its multicollinear form, which we trust less, differed from the projected form's by a median of 21%, and had the other sign for 6. In the projected form, second variation came within 10% of self-consistent runs for 56 of the 58 of those that had both."}, "notes": ["With so heavy an element, second variation can be a third off a self-consistent result.", "The anisotropy is for 0 K, and includes the dipolar energy. We haven't tested the orbital moments against measurements.", "An element's sites are numbered as they come in the structure.", "The remaining notes are on the crystal's structure and ground state.", "r²SCAN can give a metal moments that are too large, or that the real one lacks, and can choose the wrong order."], "caution": "The crystal's structure or ground state is in some doubt; see the notes after the results.", "structure": {"cell": {"a": 2.693, "c": 25.709}, "sites": [["Ni", "3a", 0, 0, 0], ["Ir", "3b", 0, 0, 0.5], ["Ir", "6c", 0, 0, 0.2533]], "relaxed_in": "r²SCAN", "starting_structure": "a calculated one from the Alexandria database"}, "values": {"anisotropy_constant_MJ_per_m3": 2.59, "anisotropy_energy_meV_per_magnetic_atom": 0.87, "easy_axis": "c", "direction_is_clear_of_the_k_point_error": true, "spin_magnetisation_T": 0.16, "orbital_moments_μB": {"spins along c": {"Ni": 0.068, "Ir1": 0.011, "Ir2": 0.006}, "spins along a": {"Ni": 0.024, "Ir1": 0.003, "Ir2": 0.01}}}, "ground_state": {"method": "r²SCAN", "program": "dft", "energy_above_hull_meV_per_atom": 32, "magnetic_order": "ferromagnetic", "kind_of_order_is_decided_in_this_method": false}, "notes_on_the_results": {"notes": ["Spin–orbit coupling is added to the collinear state by second variation. In r²SCAN the spin moments within atomic spheres are Ni 0.67, Ir1 −0.04, Ir2 0.08 μB.", "The easy axis is c. Spins at right angles to it, along a, cost 0.87 meV per magnetic atom more, so K = 2.59 MJ/m³, to within about 0.19 from the k-points and how they are summed.", "In meV per magnetic atom, the energy along a less that along c is made of +0.87 from spin–orbit coupling in second variation with smearing, +0.00 from removing the smearing and −0.01 from the dipolar fields between the atoms (without a sample's shape). Half the change in each element's spin–orbit energy is Ni +0.23, Ir +0.62. That splits what two elements cause together equally between them, and would add up to the first part if second order were exact.", "Orbital moments are means over a site's atoms, projected on orthogonalised (Löwdin) atomic orbitals, in second variation, and positive where parallel to the atom's spin.", "The anisotropy field 2|K|/M would be 40.6 T and the hardness 11.25, but no field, magnetic hardness or energy product is given as a value where μ₀M is under 0.2 T.", "The dipolar part is summed over the spin density of the run without spin–orbit coupling. It leaves out each atom's field on itself, taking an atom to be all the points that lie nearest to it.", "In its projected form, r²SCAN sees the spin density only along the direction that is being tested, so a tilt of the spins away from that direction has no exchange field.", "The finest k-mesh has 21,168 points. The directions' energies are summed on it by tetrahedra, which have no smearing but converge more slowly with the k-mesh. The density, the spin and orbital moments and the elements' shares have a Gaussian smearing of 0.1 eV. The PAW data and the cutoff, of 627 eV, are the defaults of the DFT code.", "The remaining notes are on the crystal's structure and ground state.", "Another structure of this formula, one from the Materials Project in space group I4/mmm, lies 14 meV per atom below the crystal.", "The magnetic order is undecided, since the lowest states are too close to rank with confidence."]}, "run_times": {"this_property": ["r²SCAN single point (4 atoms, 784 k-points, spin-polarised): 12 s on 4 vCPUs (Intel Xeon).", "NumPy and SciPy, dipolar sum over the spin density: 2 s on 4 vCPUs (Intel Xeon).", "r²SCAN single point with force-theorem magnetic anisotropy, continued from the converged state, 2 runs (4 atoms, 784 k-points, spin-polarised): 81 s (6,272-point k-mesh for the non-self-consistent bands) and 2.3 min (21,168-point k-mesh for the non-self-consistent bands) on 4 vCPUs (Intel Xeon).", "Together these used 16 vCPU-minutes."]}}